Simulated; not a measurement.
{"formula": "SrRuCuGe2", "space_group": "I-4m2", "property": "plasma frequency and Fermi velocity", "method": {"name": "r²SCAN", "program": "The DFT code and BoltzTraP2 26.3.1", "known_error": "In our tests on 28 metals, its plasma frequencies missed the measured ones by 13% in the median and were mostly too high, most of all in the magnets Fe and FeSn, at 1.7 and 2.6 times the measured."}, "notes": ["BoltzTraP2 interpolated the bands from 187 irreducible k-points. The sums over the Fermi surface are at 300 K, without spin–orbit coupling. The plasma frequency is Drude's, unscreened. All electrons are taken to have one mean free path λ, which isn't calculated. Correlations that make electrons heavier are left out."], "values": {"plasma_frequency_eV": 3.99, "rms_fermi_velocity_1e5_m_per_s": 4.28, "resistivity_times_mean_free_path_1e-16_ohm_m2": 14.2, "lowest_plasma_frequency_eV": 3.21, "highest_plasma_frequency_eV": 4.33, "resistivity_times_mean_free_path_along_best_axis_1e-16_ohm_m2": 11.8, "resistivity_times_mean_free_path_along_worst_axis_1e-16_ohm_m2": 24.1}, "structure": {"cell": {"a": 4.119, "c": 11.206}, "sites": [["Sr", "2a", 0, 0, 0], ["Ru", "2c", 0, 0.5, 0.25], ["Cu", "2d", 0, 0.5, 0.75], ["Ge", "4e", 0, 0, 0.3673]], "relaxed_in": "r²SCAN", "starting_structure": "a calculated one from the Open Quantum Materials Database"}, "ground_state": {"method": "r²SCAN", "program": "dft", "energy_above_hull_meV_per_atom": 81, "magnetic_order": "none"}, "notes_on_the_results": {"notes": ["The plasma frequency is 4.33 eV in the ab plane and 3.21 along c, with a root mean square of 3.99. On their own k-mesh, these sums have 0.63 states per eV and atom at the Fermi level.", "The resistivity times λ is 11.8 × 10⁻¹⁶ Ω m² in the ab plane and 24.1 along c, with a harmonic mean of 14.2."]}, "run_times": {"this_property": ["r²SCAN single point with band energies, 3 runs (5 atoms, 512 k-points): from 20 s (bands at 89 k-points) to 48 s (bands at 320 k-points) on 4 vCPUs (Intel Xeon), summing to 96 s.", "BoltzTraP2, band interpolation and Boltzmann transport, 2 runs (5 atoms, 3 bands): 4 s (187 irreducible k-points) and 5 s (89 irreducible k-points) on 4 vCPUs (Intel Xeon).", "Together these used 7.0 vCPU-minutes."]}}